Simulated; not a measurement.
{"formula": "KAgHg2Cl8", "space_group": "P-1", "property": "orbital make-up of the electronic states", "method": {"name": "r²SCAN+rVV10, with Löwdin's projections of the states", "program": "our DFT code", "known_error": "In our tests on 61 crystals, our DFT code and VASP agreed within 0.05 eV on a centre and 1 point on a share nine times in ten, but another choice of orbitals often changes a share by 10 to 60% of itself, and typically moves a centre by 0.1 eV, or by 0.3 for an early metal's d and 0.7 for a metal's p."}, "notes": ["Our DFT code projects the states on free atoms' orbitals, made orthogonal by Löwdin's method, and our own script averages over energy, so counts and shares are approximate.", "A shell's centre is the mean energy of the middle 80% of its filled states, over all its element's atoms, and its marks are the means around their 10% and 90% points. Its count includes its share of the bonds, so a formally empty shell has one too.", "Energies are from the valence-band top, and states are counted down to −12 eV, or −17 for K 3p, Hg 5d and Cl 3p. A shell may have gaps between its marks, so its centre is a mean and needn't be a level. Weight in a distant band can pull a mark far out, and the centre too.", "The shares of the highest filled and the lowest empty state are means over any states that are degenerate with them. Those within 0.3 eV can differ, since a flatter band nearby can outweigh that state.", "The rest of the states lies in shells that aren't named, such as most elements' outer s, or in no orbital, as between the atoms. Most metals' empty p shells aren't projected on, so their neighbours' counts and shares take in part of that weight.", "These states are calculated without spin–orbit coupling, which would split Hg 5d."], "caution": "The crystal's structure or ground state is in some doubt; see the notes after the results.", "values": {"filled_shells": {"K 3p": {"electrons_per_atom": 6.0, "centre_eV": -11.34, "lower_mark_eV": -11.4, "upper_mark_eV": -11.3}, "Ag 4d": {"electrons_per_atom": 9.3, "centre_eV": -3.83, "lower_mark_eV": -5.1, "upper_mark_eV": -1.4}, "Hg 5d": {"electrons_per_atom": 9.9, "centre_eV": -5.29, "lower_mark_eV": -6.1, "upper_mark_eV": -3.8}, "Cl 3p": {"electrons_per_atom": 5.5, "centre_eV": -1.43, "lower_mark_eV": -4.0, "upper_mark_eV": -0.3}}, "shares_within_0.3_eV_of_the_valence_band_top_percent": {"Cl 3p": 90, "Hg 5d": 4, "Ag 4d": 4, "the rest": 2}, "shares_within_0.3_eV_of_the_conduction_band_bottom_percent": {"Cl 3p": 71, "Ag 4d": 26, "Hg 5d": 1, "the rest": 3}, "shares_of_the_highest_filled_state_percent": {"Cl 3p": 92, "Hg 5d": 4, "Ag 4d": 2, "the rest": 2}, "shares_of_the_lowest_empty_state_percent": {"Cl 3p": 71, "Ag 4d": 26, "the rest": 3}}, "structure": {"cell": {"a": 6.239, "b": 7.006, "c": 8.26, "alpha": 81.35, "beta": 72.43, "gamma": 86.24}, "sites": [["K", "1a", 0, 0, 0], ["Ag", "1b", 0, 0, 0.5], ["Hg", "2i", 0.4787, 0.503, 0.2688], ["Cl", "2i", 0.1991, 0.8291, 0.6733], ["Cl", "2i", 0.2788, 0.9089, 0.2614], ["Cl", "2i", 0.2375, 0.3588, 0.5243], ["Cl", "2i", 0.2674, 0.3757, 0.9911]], "relaxed_in": "r²SCAN+rVV10", "starting_structure": "a calculated one from the Alexandria database"}, "ground_state": {"method": "r²SCAN+rVV10", "program": "our DFT code", "energy_above_hull_meV_per_atom": 54, "magnetic_order": "none"}, "notes_on_the_results": {"notes": ["The highest energy at which K 3p holds most of the states is −11.26 eV, and the next band begins 4.95 eV above that.", "The remaining notes are on the crystal's structure and ground state.", "At its size, the gap in r²SCAN+rVV10 is typically 20 to 40% too narrow, by our tests, and can be under half the real one."]}, "run_times": {"this_property": ["Our DFT code, r²SCAN+rVV10 single point with density of states (12 atoms, 80 k-points, 560-point k-mesh for the density of states): 58 s on 16 vCPUs (Intel Xeon)."]}}